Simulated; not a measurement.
{"series": "Decomposition of Mo(L)6 in the gas", "what_changes": "the ligand L", "about": "These values are gathered from the members' own records, and the series may have further members that aren't given here. A pair of members is compared in the methods that have both. The methods disagree on it if two put it in opposite orders, each by more than any stated margin, and it's otherwise too close to tell if one is within that margin. Signs are counted likewise. A percentage is null where the mean size is within the margin. Agreement between methods doesn't show that they're right.", "quantities": [{"quantity": "log10 of the forward rate per second of the first step of decomposition, or of a ceiling on it, at 300 °C", "methods_and_checks": ["Single points in Gaussian bases in the DFT code, on PBE0-D3(BJ) structures, for the single steps that a search with the learned potential OrbMol-v2 found likeliest. Saddles have transition-state theory's rates, and bonds that break without one a ceiling, from rejoining at every collision. The rates are for 10 Pa of the vapour in 100 Pa of N2, and are forward ones alone, so less is lost where the products rejoin. Surfaces, chains and routes of several steps aren't counted, and can be far faster. Against 5 measured rates of silanes' and aluminium alkyls' eliminations at high pressure, the rates were off by a mean factor of 18.1 in ωB97M-V, 19.8 in PBE0-D3(BJ) and 86.0 in r²SCAN-D4. As free-energy barriers, in ωB97M-V, 8 differences between them of over 0.2 eV (0.68 on average) were 29% off, and 100% had the right sign. So ωB97M-V missed our pass mark (tenfold, with differences under 50% off and 85% right in sign). No transition metal's rate was checked, nor the slowing at low pressure."], "members": [{"member": "Mo(CO)6", "note": "In ωB97M-V at 300 °C the fastest is Mo(CO)6 → Mo(CO)5 + CO, which has only a ceiling. It's for single molecules, with no oligomer counted.", "ωB97M-V": 4.4, "PBE0-D3(BJ)": 3.2, "r²SCAN-D4": 3.2, "ωB97M(2)": 3.5, "CCSD(T)": 4.1}, {"member": "Mo(PF3)6", "note": "In ωB97M-V at 300 °C the fastest is Mo(PF3)6 → Mo(PF3)5 + PF3, which has only a ceiling. It's for single molecules, with no oligomer counted.", "ωB97M-V": 4.4, "PBE0-D3(BJ)": 3.7, "r²SCAN-D4": 4.3, "ωB97M(2)": 3.6}, {"member": "MoF6", "note": "In ωB97M-V at 300 °C the fastest is MoF6 → MoF5 + F, which has only a ceiling. It's for single molecules, with no oligomer counted.", "ωB97M-V": -12.8, "PBE0-D3(BJ)": -13.2, "r²SCAN-D4": -18.2, "ωB97M(2)": -14.5, "CCSD(T)": -13.2}], "agreement": {"margin": 0.5, "all methods": {"on_each_member's_sign": {"agree": 3, "disagree": 0}, "on_each_pair's_order": {"agree": 2, "disagree": 0, "too_close_to_tell": 1}}, "PBE0-D3(BJ) against ωB97M-V": {"on_each_member's_sign": {"agree": 3, "disagree": 0}, "on_each_pair's_order": {"agree": 2, "disagree": 0, "too_close_to_tell": 1}, "mean_difference": -0.767, "mean_absolute_difference_as_percent_of_the_mean_size": 10.6, "mean_absolute_difference_in_changes_between_members_as_percent_of_their_mean_size": 4.7}, "r²SCAN-D4 against ωB97M-V": {"on_each_member's_sign": {"agree": 3, "disagree": 0}, "on_each_pair's_order": {"agree": 2, "disagree": 0, "too_close_to_tell": 1}, "mean_difference": -2.23, "mean_absolute_difference_as_percent_of_the_mean_size": 31.0, "mean_absolute_difference_in_changes_between_members_as_percent_of_their_mean_size": 30.8}, "ωB97M(2) against ωB97M-V": {"on_each_member's_sign": {"agree": 3, "disagree": 0}, "on_each_pair's_order": {"agree": 2, "disagree": 0, "too_close_to_tell": 1}, "mean_difference": -1.13, "mean_absolute_difference_as_percent_of_the_mean_size": 15.7, "mean_absolute_difference_in_changes_between_members_as_percent_of_their_mean_size": 5.2}, "CCSD(T) against ωB97M-V": {"on_each_member's_sign": {"agree": 2, "disagree": 0}, "on_each_pair's_order": {"agree": 1, "disagree": 0}, "mean_difference": -0.35, "mean_absolute_difference_as_percent_of_the_mean_size": 4.1, "mean_absolute_difference_in_changes_between_members_as_percent_of_their_mean_size": 0.6}}}]}